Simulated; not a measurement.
{"formula": "Ni2MnAl", "space_group": "Fm-3m", "property": "vacancy", "of": {"defect": "Ni vacancy", "charge": 0}, "method": {"name": "r²SCAN supercell, relaxed in a fixed cell", "program": "dft", "known_error": "In 25 pure metals the vacancy's energy was 0.3 eV from the measured one on average and up to 1.1 eV off; no alloy or metallic compound was checked, and of magnetic compounds only two oxides, whose O vacancies were 0.3 and 0.9 eV too high."}, "notes": ["It is in a ferromagnetic supercell of 64 atoms that repeats every 10.0 Å.", "In the compound the chemical potential of Ni is at most its element's, and wherever it is lower, the vacancy costs less by as much.", "The remaining notes are on the crystal's structure and ground state.", "r²SCAN can give a metal moments that are too large, or that the real one lacks, and can choose the wrong order."], "structure": {"cell": {"a": 5.766}, "sites": [["Ni", "8c", 0.25, 0.25, 0.25], ["Mn", "4a", 0, 0, 0], ["Al", "4b", 0.5, 0.5, 0.5]], "relaxed_in": "r²SCAN", "starting_structure": "a calculated one from the Materials Project"}, "values": {"formation_energy_with_its_atom_put_in_its_element_eV": 0.91, "the_same_with_no_atom_moved_eV": 1.21, "element_as": "ferromagnetic fcc Ni (space group Fm-3m)", "change_of_net_moment_muB": -0.4}, "ground_state": {"method": "r²SCAN", "program": "dft", "energy_above_hull_meV_per_atom": 0, "magnetic_order": "ferromagnetic"}, "notes_on_the_results": {"notes": ["Relaxing moves the nearest atoms: 4 Mn by 0.12 Å inwards; 4 Al by 0.04 Å inwards; 6 Ni by 0.06 Å outwards.", "A learned potential (PET-OMat) gave DFT its first guess, and found no other low minimum by pushing the atoms around this vacancy."]}, "run_times": {"this_property": ["The learned potential PET-OMat, relaxations of a supercell with a vacancy (63 atoms, 1 defect position): 37 s on 16 vCPUs (AMD EPYC).", "r²SCAN relaxation in a fixed cell, 2 runs (3×3×3 k-mesh, spin-polarised, 4 steps): 40 s (63 atoms) and 42 s (64 atoms) on 16 vCPUs (AMD EPYC).", "r²SCAN single point, 2 runs (4 atoms, spin-polarised): 7 s (432 k-points) and 13 s (3,456 k-points) on 4 vCPUs (AMD EPYC).", "r²SCAN single point, 2 runs (63 atoms, spin-polarised): 33 s (3×3×3 k-mesh) and 1.9 min (6×6×6 k-mesh) on 16 vCPUs (AMD EPYC).", "Together these used 73 vCPU-minutes.", "Its runs, timed or not, include those on the perfect crystal, but not any shared ones behind its element's energy."]}}